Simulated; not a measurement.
{"formula": "SrCu2O3", "space_group": "Cmmm", "property": "Raman spectrum", "method": {"name": "harmonic modes at Γ, from force constants by displacements in r²SCAN", "program": "The DFT code, with our own scripts for the modes and their symmetries", "known_error": "In our tests on 11 magnets with a gap, ten of them with a U, half of 62 measured Raman lines were met within 1.2%, and nine in ten within 3.8%."}, "notes": ["Only a few kinds of bond are examined in naming a mode's motion, so it may also stretch others.", "The magnetic order has less symmetry than the atoms, and the modes are averaged over its domains, so any splitting that it causes is left out.", "Scattering by magnons is left out.", "The remaining notes are on the crystal's structure and ground state.", "The measured crystal that matches it was made under high pressure, and may be only metastable at normal pressure.", "r²SCAN can choose the wrong magnetic order, or give one to a crystal that really has none."], "caution": "The crystal's structure or ground state is in some doubt; see the notes after the results.", "structure": {"cell": {"a": 3.92, "b": 11.526, "c": 3.504}, "sites": [["Sr", "2a", 0, 0, 0], ["Cu", "4j", 0, 0.3347, 0.5], ["O", "2c", 0.5, 0, 0.5], ["O", "4j", 0, 0.1703, 0.5]], "relaxed_in": "r²SCAN", "starting_structure": "a calculated one from the Materials Project"}, "values": {"lines_allowed_by_symmetry": 6, "strongest_line_cm-1": null, "strongest_line_percent_of_area": null, "strongest_line_efficiency_1e-9_per_cm_per_sr": null, "total_efficiency_1e-9_per_cm_per_sr": null, "lines": [{"frequency_cm-1": 135, "symmetry": "B3g", "kinetic_energy_and_motion": "Cu 94%"}, {"frequency_cm-1": 209, "symmetry": "B3g", "kinetic_energy_and_motion": "O 94%"}, {"frequency_cm-1": 225, "symmetry": "B1g", "kinetic_energy_and_motion": "Cu 91%"}, {"frequency_cm-1": 309, "symmetry": "Ag", "kinetic_energy_and_motion": "Cu 92%"}, {"frequency_cm-1": 542, "symmetry": "Ag", "kinetic_energy_and_motion": "O 92%; stretches Cu–O"}, {"frequency_cm-1": 549, "symmetry": "B1g", "kinetic_energy_and_motion": "O 91%; stretches Cu–O"}], "optical_modes_by_where_symmetry_allows_them": {"Raman": "2Ag + 2B1g + 2B3g", "infrared": "3B1u + 3B2u + 3B3u"}}, "ground_state": {"method": "r²SCAN", "program": "dft", "energy_above_hull_meV_per_atom": 8, "magnetic_order": "antiferromagnetic"}, "notes_on_the_results": {"notes": ["The lines' areas aren't calculated. The DFT code gives a magnet's only in a GGA, and in PBEsol without a U this one has no gap, or almost none.", "A separate calculation of its harmonic spectrum, by frozen waves, found no imaginary mode at its own wavevectors.", "The remaining notes are on the crystal's structure and ground state.", "The crystal's relaxation began in space group Pmmn with 12 atoms in the primitive cell, and ended within 0.03 Å of the higher symmetry of space group Cmmm.", "Without a U, the gap in r²SCAN of a compound with moments on an open d shell can be several times too narrow."]}, "run_times": {"this_property": ["r²SCAN finite-difference Γ-point phonons with their ground state (24 atoms, 72 k-points, spin-polarised): 32 min on 16 vCPUs (AMD EPYC).", "PBEsol single point (24 atoms, 30 k-points, spin-polarised): 14 s on 4 vCPUs (AMD EPYC).", "Together these used 8.5 vCPU-hours."]}}